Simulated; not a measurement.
{"formula": "Sr2RuO4", "space_group": "I4/mmm", "property": "surface energy and work function", "of": {"face": "(1 0 1)", "terminations": ["half a plane of Sr, with O at 0.54 Å beneath it as cut", "half a plane of Sr, with O at 0.71 Å beneath it as cut"]}, "method": {"name": "r²SCAN on a slab", "program": "dft", "known_error": "In our r²SCAN tests on four faces of Fe and Ni, work functions were 0.25 to 1.0 eV too low, and Fe's mean surface energy matched measurement; other magnets' are untested."}, "notes": ["The slab was started in the crystal's magnetic order, and no other was tried at the face.", "The surface stress is rough: in our test on one face of a metal, it went from 0.8 to 1.9 N/m with the mesh and the thickness.", "The moments are sizes, for each element's outermost atoms, however deep those lie. Each is within a sphere whose radius is about 0.4 of its atom's shortest bond, so a change in that bond at the face changes the value by that alone.", "The cut leaves half of one plane on each side, and a face that ends in a whole plane can have very different values.", "The cut breaks 29.0 Sr–O (2.44 to 2.76 Å) and 3.9 Ru–O (1.95 Å) bonds per nm², for the two new faces together.", "The slab's two sides differ, so its energy and stress are their means, and any pair of numbers is in the order of the terminations.", "The slab is bare and stoichiometric. A learned potential (PET-OMat) chose its cut and starting positions, from which r²SCAN relaxed it, with its middle held. A reconstruction may have been missed, and no other thickness was tried.", "The remaining notes are on the crystal's structure and ground state.", "Without a U, r²SCAN can turn an insulating oxide or halide with moments into a metal.", "r²SCAN can give a metal moments that are too large, or that the real one lacks, and can choose the wrong order."], "caution": "The crystal's structure or ground state is in some doubt; see the notes after the results.", "structure": {"cell": {"a": 3.89, "c": 12.691}, "sites": [["Sr", "4e", 0, 0, 0.3538], ["Ru", "2a", 0, 0, 0], ["O", "4c", 0, 0.5, 0], ["O", "4e", 0, 0, 0.1618]], "relaxed_in": "r²SCAN", "starting_structure": "a measured one from the Crystallography Open Database", "slab": {"atoms": 42, "thickness_A": 11.2, "surface_cell": {"a": 6.92, "b": 7.78, "gamma": 73.7}}}, "values": {"mean_surface_energy_J_per_m2": 1.25, "work_function_eV": [1.76, 3.01], "mean_tensile_surface_stress_averaged_over_directions_N_per_m": 0.7, "outer_atoms_move_out_from_slab_middle_A": [{"Sr": -0.28}, {"Sr": -0.24}], "moment_within_spheres_of_topmost_atoms_μB": [{"Ru": 1.06}, {"Ru": 1.77}], "their_moment_within_spheres_in_the_crystal_μB": [{"Ru": 1.09}, {"Ru": 1.09}]}, "ground_state": {"method": "r²SCAN", "program": "dft", "energy_above_hull_meV_per_atom": 0, "magnetic_order": "ferromagnetic", "kind_of_order_is_decided_in_this_method": false}, "notes_on_the_results": {"notes": ["Another cut of this face gives 1.3 J/m², as the mean of its two sides.", "Another cut of this face gives 1.31 J/m².", "The remaining notes are on the crystal's structure and ground state.", "The magnetic order is undecided, since the lowest states are too close to rank with confidence.", "The Ru ions lie on a symmetry axis and, by a rough count from the net moment, may have their d level partly filled, and no run started from a Jahn–Teller distortion that alternates from ion to ion. So r²SCAN could have missed a gap that needs such a distortion, or an order of the orbitals or charges.", "The ground state leaves out spin–orbit coupling, which is strong on Ru, and can change or remove the moments, and with them the order and any gap."]}, "run_times": {"this_property": ["The learned potential PET-OMat, first guess at the structure, which DFT may not use (7 atoms): 6 s on 4 vCPUs (AMD EPYC).", "The learned potential PET-OMat, screening and relaxations of candidate slabs, 3 runs (at most 96 atoms): from 64 s (1 face) to 2.7 min (13 faces) on 16 vCPUs (Intel Xeon), summing to 4.9 min.", "r²SCAN relaxation in a fixed cell, 5 runs (spin-polarised, cell with vacuum): from 48 s (14 atoms, 100 k-points, 3 steps) to 29 min (42 atoms, 30 k-points, 7 steps) on 16 vCPUs (AMD EPYC), summing to 60 min.", "r²SCAN single point, 10 runs (spin-polarised): from 40 s (14 atoms, 196 k-points, cell with vacuum) to 14 min (56 atoms, 49 k-points, cell with vacuum) on 16 vCPUs, summing to 50 min.", "Together these used 30 vCPU-hours.", "These runs were for 5 cuts of its faces together."]}}